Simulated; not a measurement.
{"material": "Ta₃Au on F-terminated diamond(001)", "family": "contacts to diamond", "design": {"semiconductor": "diamond", "face": "(001)", "contact": "Ta3Au", "termination": "F"}, "name": "Ta₃Au on F-terminated diamond(001)", "semiconductor": "diamond", "semiconductor_face": "(001)", "contact": "Ta3Au", "contact_structure": "relaxed from COD 1510309", "contact_space_group": "Pm-3n", "spin": "none, so any magnetic order is left out", "terminating_element": "F", "segregated_element": null, "method": "Periodic cells of alternating semiconductor and contact, each with two interfaces and its own orientation of the contact, which takes the strain. The learned potential PET-MAD chose each cell's endings and arrangement. Our DFT code then relaxed all but the semiconductor's middle in r²SCAN (PAW, 480 eV). A barrier joins r²SCAN's Fermi level to the bulk's HSE06 band edges through the electrostatic potential in that middle, with spin–orbit coupling in the valence edge. It and the interface energy are means of the cell's two interfaces. The interface energy is against the bulk semiconductor and the strained contact, whose strain energy is the learned potential's, at the chemical potentials given, which are in the middle of any range that is left free, and against the pure element for any added atoms. That with no reservoir has each cell at the potentials that favour it least, of those that the two crystals allow. A relaxation has settled once its forces are under 0.12 eV/Å and the next step promises under 0.03 eV, or once they are under 0.35 eV/Å and two steps have gained under 0.03 eV.", "check_against_measurements": {"summary": "This method failed its comparison with measurements on such contacts. Against published hole barriers of 38 contacts on bare or terminated diamond, it was 0.62 eV off (root mean square), and 0.31 eV too high on average. The difference between two contacts or terminations was 0.66 eV off, which ties with the 0.67 eV of predicting none. Compounds and interface energies are unchecked. That comparison came before terminated faces were made to keep their order, and a rerun of most of those cases was no better. The calculated gap is 5.30 eV, against a measured 5.47 (as quoted by Baumann and Nemanich, Journal of Applied Physics 83, 2072, 1998). So these values are this method's, and aren't known to be a real contact's.", "properties": {}}, "notes": ["the interface energy includes the added atoms' binding, against their own gas or crystal, so it can be negative", "every interface is clean and at 0 K; the search lets the outer 3 to 4 Å of each crystal mix, which for a reactive metal can take up most or all of the contact, as that may be only 11 Å thick", "the search is short and can miss the lowest arrangement, and the barriers have no image lowering or band bending", "the k-mesh is shifted to leave out the zone's centre, so states at a band's very edge aren't sampled; a negative barrier means that the Fermi level lies in the band, and its size is rough", "VASP supplied the band edges' small steps from the k-mesh to the true extrema, and the spin–orbit shift", "each face has one terminating atom for each of its outer atoms, and the search favoured arrangements that keep that layer on it under the contact"], "caution": "Some of these results are doubtful; see the notes after them.", "electron_barrier_eV": 0.87, "hole_barrier_eV": 4.43, "hse06_band_gap_eV": 5.3, "interface_energy_J_per_m2": -1.77, "interface_energy_with_no_reservoir_J_per_m2": -1.75, "values_are": "means over the cells", "cells_without_a_result": 0, "barrier_standard_error_eV": 0.32, "barrier_standard_error_is": "from these cells' scatter", "chemical_potentials_against_the_elements_eV": {"C": 0.0, "Ta": -0.04, "Au": -0.12}, "cells": [{"contact_face": "(110)", "contact_strains_percent": [2.5, -3.3], "area_angstrom2": 38.0, "formula": "C120Au8F12Ta20", "electron_barrier_eV": 1.19, "hole_barrier_eV": 4.1, "interface_energy_J_per_m2": -1.99, "rough_electron_barriers_at_the_semiconductors_upper_and_lower_faces_from_the_field_in_its_middle_eV": [0.93, 1.46], "k_mesh": [6, 4, 1], "largest_force_eV_per_angstrom": 0.324, "relaxation_settled": true, "thickest_mixed_layer_angstrom": 0.0, "contact_atoms": 28, "contact_atoms_over_3.6_angstrom_from_the_semiconductors": 28, "structure_from_the_learned_potential": {"lattice_angstrom": [[5.035, 0.0, 0.0], [0.0, 7.553, 0.0], [-0.677, 1.951, 35.751]], "species": ["Ta", "Ta", "Ta", "Ta", "Ta", "Ta", "Au", "Au", "F", "F", "F", "F", "F", "F", "C", "C", "C", "C", "C", "C", "C", "C", "C", "C", "C", "C", "C", "C", "C", "C", "C", "C", "C", "C", "C", "C", "C", "C", "C", "C", "C", "C", "C", "C", "C", "C", "C", "C", "C", "C", "C", "C", "C", "C", "C", "C", "C", "C", "C", "C", "C", "C", "C", "C", "C", "C", "C", "C", "C", "C", "C", "C", "C", "C", "C", "C", "C", "C", "C", "C", "C", "C", "C", "C", "C", "C", "C", "C", "C", "C", "C", "C", "C", "C", "C", "C", "C", "C", "C", "C", "C", "C", "C", "C", "C", "C", "C", "C", "C", "C", "C", "C", "C", "C", "C", "C", "C", "C", "C", "C", "C", "C", "C", "C", "C", "C", "C", "C", "C", "C", "C", "C", "C", "C", "F", "F", "F", "F", "F", "F", "Ta", "Ta", "Au", "Au", "Ta", "Ta", "Ta", "Ta", "Ta", "Ta", "Au", "Au", "Ta", "Ta", "Ta", "Ta", "Ta", "Ta", "Au", "Au"], "cartesian_positions_angstrom": [[3.185, -0.069, -15.152], [0.669, 5.708, -15.151], [1.932, 2.824, -14.453], [4.45, 2.821, -14.45], [0.654, 0.147, -13.466], [3.187, 5.496, -13.46], [3.168, 0.979, -12.597], [0.672, 4.662, -12.589], [1.267, 1.261, -10.101], [3.777, 3.769, -10.097], [3.789, 6.303, -10.101], [1.234, 3.773, -10.09], [1.242, 6.304, -10.082], [3.828, 1.272, -10.07], [1.717, 1.259, -8.817], [3.325, 3.773, -8.814], [3.331, 6.297, -8.815], [1.716, 6.294, -8.804], [1.71, 3.781, -8.81], [3.329, 1.266, -8.798], [1.345, 2.519, -8.021], [3.695, 5.035, -8.023], [1.34, 0.001, -8.018], [3.704, 2.521, -8.009], [3.698, 0.004, -8.018], [1.338, 5.037, -8.014], [-0.002, 5.038, -7.205], [5.035, 0.0, -7.205], [5.045, 2.517, -7.204], [2.52, 2.517, -7.031], [2.519, 5.038, -7.033], [2.521, -0.0, -7.034], [5.035, 3.778, -6.28], [5.036, 6.296, -6.276], [-0.001, 1.259, -6.277], [2.517, 3.778, -6.178], [2.514, 6.296, -6.176], [2.522, 1.257, -6.176], [1.243, 3.778, -5.34], [3.788, 6.296, -5.341], [3.79, 3.778, -5.338], [1.245, 6.294, -5.334], [3.792, 1.259, -5.336], [1.248, 1.263, -5.341], [1.246, 5.033, -4.448], [3.79, 5.039, -4.449], [3.792, 2.518, -4.447], [3.788, -0.001, -4.449], [1.245, 2.521, -4.449], [1.246, 7.558, -4.45], [2.518, 0.0, -3.561], [2.518, 2.518, -3.561], [2.518, 5.036, -3.561], [0.0, 0.0, -3.561], [0.0, 2.518, -3.561], [0.0, 5.036, -3.561], [2.518, 1.259, -2.67], [2.518, 3.777, -2.67], [2.518, 6.294, -2.67], [0.0, 1.259, -2.67], [0.0, 3.777, -2.67], [5.036, 6.294, -2.67], [3.777, 6.294, -1.78], [3.777, 1.259, -1.78], [3.777, 3.777, -1.78], [1.259, 6.294, -1.78], [1.259, 1.259, -1.78], [1.259, 3.777, -1.78], [3.777, 7.553, -0.89], [3.777, 2.518, -0.89], [3.777, 5.036, -0.89], [1.259, 7.553, -0.89], [1.259, 2.518, -0.89], [1.259, 5.036, -0.89], [0.0, 5.036, 0.0], [0.0, 0.0, 0.0], [0.0, 2.518, 0.0], [2.518, 5.036, 0.0], [2.518, 0.0, 0.0], [2.518, 2.518, 0.0], [0.0, 6.294, 0.89], [0.0, 1.259, 0.89], [0.0, 3.777, 0.89], [2.518, 6.294, 0.89], [2.518, 1.259, 0.89], [2.518, 3.777, 0.89], [1.259, 3.777, 1.78], [1.259, 6.294, 1.78], [1.259, 1.259, 1.78], [3.777, 3.777, 1.78], [3.777, 6.294, 1.78], [3.777, 1.259, 1.78], [1.259, 5.036, 2.67], [1.259, 7.553, 2.67], [1.259, 2.518, 2.67], [3.777, 5.036, 2.67], [3.777, 7.553, 2.67], [3.777, 2.518, 2.67], [2.518, 2.518, 3.561], [2.518, 5.036, 3.561], [2.518, 0.0, 3.561], [5.036, 2.518, 3.561], [5.036, 5.036, 3.561], [5.036, 0.0, 3.561], [2.509, 1.258, 4.449], [0.009, 1.259, 4.45], [0.007, 6.295, 4.45], [0.01, 3.775, 4.448], [2.509, 3.776, 4.449], [2.508, 6.295, 4.447], [3.778, 1.259, 5.294], [3.773, 6.295, 5.292], [3.779, 3.778, 5.293], [1.259, 1.258, 5.385], [1.259, 6.297, 5.384], [1.257, 3.776, 5.386], [3.777, 5.038, 6.146], [3.782, 2.519, 6.146], [3.774, 7.554, 6.153], [1.259, 5.036, 6.312], [1.263, 2.518, 6.313], [1.259, 7.553, 6.318], [2.592, 5.034, 7.131], [4.962, 2.514, 7.13], [4.96, 5.038, 7.133], [2.598, 2.514, 7.133], [2.596, 7.556, 7.135], [4.958, 7.559, 7.141], [2.98, 3.773, 7.896], [4.583, 3.775, 7.904], [4.568, 6.297, 7.904], [2.963, 6.294, 7.916], [2.973, 1.26, 7.935], [4.586, 1.262, 7.94], [2.488, 6.286, 9.198], [2.506, 1.26, 9.215], [0.013, 3.799, 9.198], [0.014, 1.268, 9.22], [2.487, 3.757, 9.234], [5.034, 6.309, 9.251], [5.021, 5.478, 11.455], [2.525, 4.093, 11.497], [5.038, 2.83, 12.326], [2.506, 6.729, 12.335], [5.024, 7.531, 13.164], [2.514, 2.008, 13.165], [3.777, 4.77, 14.07], [1.258, 4.772, 14.074], [2.51, 7.663, 14.973], [5.031, 1.882, 14.97], [5.027, 6.647, 15.918], [2.511, 2.898, 15.917], [2.51, 5.703, 16.82], [5.028, 3.841, 16.819], [1.257, 0.992, 17.72], [3.775, 0.993, 17.722], [2.511, 3.846, 18.717], [5.028, 5.697, 18.715], [5.028, 2.82, 19.523], [2.51, 6.723, 19.524]]}, "structure_relaxed_in_r2scan": {"lattice_angstrom": [[5.035, 0.0, 0.0], [0.0, 7.553, 0.0], [-0.649, 2.0, 37.063]], "species": ["Ta", "Ta", "Ta", "Ta", "Ta", "Ta", "Au", "Au", "F", "F", "F", "F", "F", "F", "C", "C", "C", "C", "C", "C", "C", "C", "C", "C", "C", "C", "C", "C", "C", "C", "C", "C", "C", "C", "C", "C", "C", "C", "C", "C", "C", "C", "C", "C", "C", "C", "C", "C", "C", "C", "C", "C", "C", "C", "C", "C", "C", "C", "C", "C", "C", "C", "C", "C", "C", "C", "C", "C", "C", "C", "C", "C", "C", "C", "C", "C", "C", "C", "C", "C", "C", "C", "C", "C", "C", "C", "C", "C", "C", "C", "C", "C", "C", "C", "C", "C", "C", "C", "C", "C", "C", "C", "C", "C", "C", "C", "C", "C", "C", "C", "C", "C", "C", "C", "C", "C", "C", "C", "C", "C", "C", "C", "C", "C", "C", "C", "C", "C", "C", "C", "C", "C", "C", "C", "F", "F", "F", "F", "F", "F", "Ta", "Ta", "Au", "Au", "Ta", "Ta", "Ta", "Ta", "Ta", "Ta", "Au", "Au", "Ta", "Ta", "Ta", "Ta", "Ta", "Ta", "Au", "Au"], "cartesian_positions_angstrom": [[3.169, -0.14, -15.941], [0.652, 5.758, -15.943], [1.91, 2.811, -15.098], [4.428, 2.811, -15.098], [0.648, 0.179, -14.173], [3.165, 5.436, -14.17], [3.166, 0.84, -13.38], [0.647, 4.778, -13.377], [1.254, 1.26, -10.093], [3.779, 3.779, -10.095], [3.776, 6.295, -10.094], [1.253, 3.778, -10.098], [1.252, 6.294, -10.102], [3.785, 1.259, -10.091], [1.708, 1.261, -8.827], [3.33, 3.78, -8.827], [3.327, 6.295, -8.826], [1.705, 6.294, -8.834], [1.707, 3.778, -8.831], [3.331, 1.259, -8.823], [1.338, 2.521, -8.021], [3.699, 5.038, -8.018], [1.34, -0.001, -8.024], [3.698, 2.52, -8.02], [3.699, -0.001, -8.018], [1.34, 5.037, -8.023], [0.003, 5.038, -7.211], [5.039, -0.001, -7.211], [5.036, 2.518, -7.209], [2.517, 2.518, -7.035], [2.517, 5.037, -7.035], [2.517, 0.001, -7.036], [5.036, 3.779, -6.285], [5.034, 6.295, -6.282], [-0.0, 1.258, -6.285], [2.518, 3.778, -6.181], [2.518, 6.296, -6.18], [2.518, 1.259, -6.18], [1.245, 3.777, -5.341], [3.789, 6.296, -5.338], [3.79, 3.776, -5.341], [1.246, 6.296, -5.341], [3.79, 1.261, -5.341], [1.245, 1.26, -5.341], [1.246, 5.036, -4.452], [3.79, 5.035, -4.452], [3.789, 2.518, -4.45], [3.789, 0.003, -4.451], [1.246, 2.518, -4.451], [1.246, 7.555, -4.451], [2.518, 0.0, -3.561], [2.518, 2.518, -3.561], [2.518, 5.036, -3.561], [0.0, 0.0, -3.561], [0.0, 2.518, -3.561], [0.0, 5.036, -3.561], [2.518, 1.259, -2.67], [2.518, 3.777, -2.67], [2.518, 6.294, -2.67], [0.0, 1.259, -2.67], [0.0, 3.777, -2.67], [5.036, 6.294, -2.67], [3.777, 6.294, -1.78], [3.777, 1.259, -1.78], [3.777, 3.777, -1.78], [1.259, 6.294, -1.78], [1.259, 1.259, -1.78], [1.259, 3.777, -1.78], [3.777, 7.553, -0.89], [3.777, 2.518, -0.89], [3.777, 5.036, -0.89], [1.259, 7.553, -0.89], [1.259, 2.518, -0.89], [1.259, 5.036, -0.89], [0.0, 5.036, 0.0], [0.0, 0.0, 0.0], [0.0, 2.518, 0.0], [2.518, 5.036, 0.0], [2.518, 0.0, 0.0], [2.518, 2.518, 0.0], [0.0, 6.294, 0.89], [0.0, 1.259, 0.89], [0.0, 3.777, 0.89], [2.518, 6.294, 0.89], [2.518, 1.259, 0.89], [2.518, 3.777, 0.89], [1.259, 3.777, 1.78], [1.259, 6.294, 1.78], [1.259, 1.259, 1.78], [3.777, 3.777, 1.78], [3.777, 6.294, 1.78], [3.777, 1.259, 1.78], [1.259, 5.036, 2.67], [1.259, 7.553, 2.67], [1.259, 2.518, 2.67], [3.777, 5.036, 2.67], [3.777, 7.553, 2.67], [3.777, 2.518, 2.67], [2.518, 2.518, 3.561], [2.518, 5.036, 3.561], [2.518, 0.0, 3.561], [5.036, 2.518, 3.561], [5.036, 5.036, 3.561], [5.036, 0.0, 3.561], [2.509, 1.259, 4.451], [0.009, 1.259, 4.451], [0.008, 6.294, 4.451], [0.008, 3.776, 4.45], [2.508, 3.777, 4.45], [2.508, 6.294, 4.45], [3.777, 1.258, 5.294], [3.775, 6.295, 5.293], [3.776, 3.776, 5.293], [1.259, 1.259, 5.39], [1.259, 6.296, 5.389], [1.258, 3.775, 5.389], [3.776, 5.036, 6.145], [3.777, 2.518, 6.146], [3.778, 7.553, 6.147], [1.256, 5.035, 6.314], [1.255, 2.518, 6.318], [1.259, 7.553, 6.318], [2.593, 5.034, 7.128], [4.955, 2.515, 7.133], [4.956, 5.037, 7.132], [2.594, 2.522, 7.13], [2.597, 7.55, 7.128], [4.958, 7.554, 7.135], [2.971, 3.778, 7.933], [4.588, 3.776, 7.932], [4.584, 6.296, 7.937], [2.964, 6.292, 7.933], [2.971, 1.259, 7.929], [4.595, 1.258, 7.948], [2.509, 6.293, 9.202], [2.521, 1.259, 9.198], [0.013, 3.775, 9.202], [0.018, 1.256, 9.212], [2.517, 3.779, 9.216], [5.042, 6.295, 9.216], [5.04, 5.601, 12.207], [2.523, 4.017, 12.201], [5.04, 2.848, 12.837], [2.522, 6.77, 12.841], [5.039, 7.678, 13.793], [2.522, 1.947, 13.802], [3.781, 4.807, 14.673], [1.263, 4.809, 14.67], [2.522, 7.65, 15.592], [5.039, 1.968, 15.59], [5.04, 6.692, 16.556], [2.521, 2.928, 16.562], [2.522, 5.769, 17.435], [5.039, 3.851, 17.433], [1.262, 1.033, 18.36], [3.78, 1.032, 18.359], [2.52, 3.927, 19.362], [5.038, 5.694, 19.359], [5.038, 2.903, 20.154], [2.521, 6.717, 20.155]]}}, {"contact_face": "(100)", "contact_strains_percent": [-3.3, -3.3], "area_angstrom2": 25.4, "formula": "C92Au6F8Ta19", "electron_barrier_eV": 0.55, "hole_barrier_eV": 4.75, "interface_energy_J_per_m2": -1.55, "k_mesh": [6, 6, 1], "largest_force_eV_per_angstrom": 0.146, "relaxation_settled": false, "thickest_mixed_layer_angstrom": 0.0, "contact_atoms": 25, "contact_atoms_over_3.6_angstrom_from_the_semiconductors": 25, "structure_from_the_learned_potential": {"lattice_angstrom": [[5.035, 0.0, 0.0], [0.0, 5.035, 0.0], [-1.267, 1.295, 41.732]], "species": ["Ta", "Ta", "Ta", "Au", "Ta", "F", "F", "F", "F", "C", "C", "C", "C", "C", "C", "C", "C", "C", "C", "C", "C", "C", "C", "C", "C", "C", "C", "C", "C", "C", "C", "C", "C", "C", "C", "C", "C", "C", "C", "C", "C", "C", "C", "C", "C", "C", "C", "C", "C", "C", "C", "C", "C", "C", "C", "C", "C", "C", "C", "C", "C", "C", "C", "C", "C", "C", "C", "C", "C", "C", "C", "C", "C", "C", "C", "C", "C", "C", "C", "C", "C", "C", "C", "C", "C", "C", "C", "C", "C", "C", "C", "C", "C", "C", "C", "C", "C", "C", "C", "C", "C", "F", "F", "F", "F", "Ta", "Au", "Ta", "Ta", "Ta", "Au", "Ta", "Ta", "Ta", "Ta", "Ta", "Au", "Ta", "Au", "Ta", "Ta", "Ta", "Ta", "Ta", "Au"], "cartesian_positions_angstrom": [[3.782, 2.508, -15.488], [1.261, 1.286, -14.32], [1.258, 3.73, -14.318], [3.779, -0.008, -14.18], [3.779, 2.509, -12.865], [2.52, 1.268, -11.007], [2.534, 3.772, -11.007], [5.034, 3.768, -11.005], [5.03, 1.268, -11.008], [5.035, 3.319, -9.687], [2.52, 1.721, -9.689], [2.524, 3.323, -9.687], [0.0, 1.718, -9.691], [1.262, 3.703, -8.913], [1.258, 1.333, -8.913], [3.778, 1.336, -8.91], [3.781, 3.706, -8.908], [3.777, 0.003, -8.094], [1.258, -0.0, -8.099], [3.78, 2.521, -7.919], [1.261, 2.52, -7.921], [5.038, 0.004, -7.17], [2.515, 0.003, -7.17], [0.004, 2.517, -7.062], [2.52, 2.522, -7.063], [-0.001, 1.245, -6.224], [0.002, 3.793, -6.228], [2.52, 3.795, -6.224], [2.518, 1.248, -6.227], [3.776, 1.248, -5.336], [3.78, 3.792, -5.335], [1.26, 1.247, -5.337], [1.26, 3.79, -5.336], [3.776, 2.519, -4.453], [1.26, 2.518, -4.452], [3.777, 0.003, -4.443], [1.259, 0.001, -4.443], [2.518, 2.518, -3.561], [2.518, 0.0, -3.561], [0.0, 2.518, -3.561], [0.0, 0.0, -3.561], [2.518, 3.777, -2.67], [2.518, 1.259, -2.67], [0.0, 3.777, -2.67], [0.0, 1.259, -2.67], [3.777, 1.259, -1.78], [3.777, 3.777, -1.78], [1.259, 1.259, -1.78], [1.259, 3.777, -1.78], [3.777, 2.518, -0.89], [3.777, 5.036, -0.89], [1.259, 2.518, -0.89], [1.259, 5.036, -0.89], [0.0, 0.0, 0.0], [0.0, 2.518, 0.0], [2.518, 0.0, 0.0], [2.518, 2.518, 0.0], [0.0, 1.259, 0.89], [0.0, 3.777, 0.89], [2.518, 1.259, 0.89], [2.518, 3.777, 0.89], [1.259, 3.777, 1.78], [1.259, 1.259, 1.78], [3.777, 3.777, 1.78], [3.777, 1.259, 1.78], [1.259, 0.0, 2.67], [1.259, 2.518, 2.67], [3.777, 0.0, 2.67], [3.777, 2.518, 2.67], [2.518, 2.518, 3.561], [2.518, 0.0, 3.561], [5.036, 2.518, 3.561], [5.036, 0.0, 3.561], [5.038, 3.776, 4.44], [0.0, 1.259, 4.44], [2.518, 1.258, 4.452], [2.517, 3.777, 4.453], [1.244, 3.781, 5.338], [3.792, 1.258, 5.334], [3.793, 3.777, 5.333], [1.245, 1.262, 5.336], [1.239, 5.04, 6.224], [1.242, 2.521, 6.224], [3.791, 5.036, 6.222], [3.79, 2.517, 6.219], [2.519, 2.519, 7.06], [2.517, 0.004, 7.059], [5.031, 5.042, 7.166], [5.031, 2.523, 7.166], [2.513, 3.779, 7.914], [2.508, 1.262, 7.918], [5.025, 3.783, 8.09], [-0.008, 1.264, 8.094], [1.326, 3.776, 8.906], [3.693, 1.259, 8.91], [3.695, 3.779, 8.907], [1.324, 1.259, 8.914], [3.309, 5.033, 9.682], [1.708, 5.034, 9.682], [3.31, 2.52, 9.682], [1.711, 2.52, 9.678], [3.77, 2.529, 10.999], [3.75, 5.036, 11.002], [1.268, 2.519, 10.998], [1.264, 5.026, 11.004], [2.508, 3.788, 12.863], [5.029, 3.792, 14.167], [1.29, 1.276, 14.318], [3.736, 1.275, 14.32], [2.514, 3.793, 15.479], [2.511, 1.277, 16.918], [5.029, 2.542, 16.874], [5.029, 0.008, 16.864], [2.513, 3.795, 18.182], [1.269, 1.279, 19.542], [3.77, 1.281, 19.544], [5.031, 3.8, 19.52], [2.515, 3.801, 20.861], [2.512, 1.285, 22.203], [5.03, 2.552, 22.183], [5.029, 0.017, 22.181], [2.515, 3.802, 23.538], [1.269, 1.285, 24.851], [3.772, 1.286, 24.851], [5.033, 3.804, 24.811]]}, "structure_relaxed_in_r2scan": {"lattice_angstrom": [[5.035, 0.0, 0.0], [0.0, 5.035, 0.0], [-1.271, 1.276, 43.592]], "species": ["Ta", "Ta", "Ta", "Au", "Ta", "F", "F", "F", "F", "C", "C", "C", "C", "C", "C", "C", "C", "C", "C", "C", "C", "C", "C", "C", "C", "C", "C", "C", "C", "C", "C", "C", "C", "C", "C", "C", "C", "C", "C", "C", "C", "C", "C", "C", "C", "C", "C", "C", "C", "C", "C", "C", "C", "C", "C", "C", "C", "C", "C", "C", "C", "C", "C", "C", "C", "C", "C", "C", "C", "C", "C", "C", "C", "C", "C", "C", "C", "C", "C", "C", "C", "C", "C", "C", "C", "C", "C", "C", "C", "C", "C", "C", "C", "C", "C", "C", "C", "C", "C", "C", "C", "F", "F", "F", "F", "Ta", "Au", "Ta", "Ta", "Ta", "Au", "Ta", "Ta", "Ta", "Ta", "Ta", "Au", "Ta", "Au", "Ta", "Ta", "Ta", "Ta", "Ta", "Au"], "cartesian_positions_angstrom": [[3.78, 2.522, -16.615], [1.262, 1.293, -15.413], [1.263, 3.746, -15.416], [3.78, 0.005, -14.993], [3.781, 2.523, -14.09], [2.516, 1.255, -10.987], [2.517, 3.781, -10.988], [5.036, 3.779, -10.987], [5.038, 1.256, -10.988], [5.035, 3.328, -9.716], [2.518, 1.708, -9.716], [2.518, 3.328, -9.717], [0.0, 1.708, -9.717], [1.26, 3.697, -8.912], [1.259, 1.338, -8.912], [3.777, 1.337, -8.912], [3.776, 3.698, -8.912], [3.776, 0.0, -8.1], [1.259, -0.0, -8.102], [3.777, 2.518, -7.926], [1.259, 2.517, -7.924], [5.036, 0.0, -7.176], [2.517, -0.0, -7.176], [-0.0, 2.518, -7.071], [2.519, 2.518, -7.071], [0.0, 1.245, -6.232], [0.001, 3.792, -6.232], [2.518, 3.791, -6.231], [2.517, 1.244, -6.232], [3.776, 1.245, -5.342], [3.777, 3.791, -5.342], [1.259, 1.245, -5.342], [1.259, 3.792, -5.341], [3.776, 2.518, -4.457], [1.259, 2.518, -4.457], [3.777, 0.0, -4.446], [1.259, 0.001, -4.446], [2.518, 2.518, -3.561], [2.518, 0.0, -3.561], [0.0, 2.518, -3.561], [0.0, 0.0, -3.561], [2.518, 3.777, -2.67], [2.518, 1.259, -2.67], [0.0, 3.777, -2.67], [0.0, 1.259, -2.67], [3.777, 1.259, -1.78], [3.777, 3.777, -1.78], [1.259, 1.259, -1.78], [1.259, 3.777, -1.78], [3.777, 2.518, -0.89], [3.777, 5.036, -0.89], [1.259, 2.518, -0.89], [1.259, 5.036, -0.89], [0.0, 0.0, 0.0], [0.0, 2.518, 0.0], [2.518, 0.0, 0.0], [2.518, 2.518, 0.0], [0.0, 1.259, 0.89], [0.0, 3.777, 0.89], [2.518, 1.259, 0.89], [2.518, 3.777, 0.89], [1.259, 3.777, 1.78], [1.259, 1.259, 1.78], [3.777, 3.777, 1.78], [3.777, 1.259, 1.78], [1.259, 0.0, 2.67], [1.259, 2.518, 2.67], [3.777, 0.0, 2.67], [3.777, 2.518, 2.67], [2.518, 2.518, 3.561], [2.518, 0.0, 3.561], [5.036, 2.518, 3.561], [5.036, 0.0, 3.561], [5.036, 3.776, 4.447], [0.001, 1.259, 4.448], [2.518, 1.259, 4.458], [2.518, 3.777, 4.457], [1.246, 3.777, 5.343], [3.792, 1.259, 5.345], [3.791, 3.776, 5.342], [1.246, 1.259, 5.346], [1.245, 5.035, 6.235], [1.244, 2.519, 6.236], [3.792, 5.035, 6.235], [3.792, 2.519, 6.234], [2.518, 2.518, 7.075], [2.518, 0.001, 7.076], [5.036, 5.035, 7.181], [5.035, 2.519, 7.181], [2.517, 3.777, 7.931], [2.517, 1.26, 7.93], [5.034, 3.777, 8.107], [-0.001, 1.259, 8.105], [1.336, 3.778, 8.918], [3.698, 1.259, 8.918], [3.698, 3.778, 8.918], [1.336, 1.259, 8.918], [3.327, 5.036, 9.724], [1.708, 5.036, 9.723], [3.327, 2.518, 9.723], [1.708, 2.518, 9.722], [3.779, 2.518, 10.997], [3.78, 5.034, 10.998], [1.257, 2.519, 10.995], [1.256, 5.034, 10.998], [2.516, 3.808, 13.773], [5.033, 3.8, 14.701], [1.29, 1.286, 15.103], [3.742, 1.286, 15.102], [2.515, 3.8, 16.302], [2.517, 1.283, 17.734], [5.034, 2.551, 17.61], [5.034, 0.017, 17.576], [2.515, 3.806, 18.986], [1.261, 1.291, 20.343], [3.765, 1.291, 20.354], [5.031, 3.815, 20.283], [2.512, 3.802, 21.639], [2.508, 1.282, 22.997], [5.028, 2.549, 22.92], [5.028, 0.017, 22.941], [2.51, 3.797, 24.292], [1.258, 1.279, 25.687], [3.76, 1.278, 25.686], [5.027, 3.794, 25.543]]}}], "notes_on_the_results": {"notes": ["the relaxation of cell 2 stopped before it had settled, so those values aren't a fully relaxed interface's"]}, "run_times": ["structure search with the learned potential PET-MAD, 2 runs (125 to 160 atoms): 1,655 to 2,122 s each on 16 vCPUs (AMD EPYC).", "r²SCAN relaxation in our DFT code, 2 runs (125 to 160 atoms): 455 to 859 s each on 16 vCPUs (AMD EPYC, Intel Xeon).", "r²SCAN single point in our DFT code, 2 runs (125 to 160 atoms): 290 to 734 s each on 16 vCPUs (AMD EPYC, Intel Xeon)."]}